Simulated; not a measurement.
{"formula": "Ru", "space_group": "R-3m", "property": "relaxed structure and formation energy", "method": {"name": "r²SCAN", "program": "dft", "known_error": "On elements in our tests, it missed measured volumes by 1.5% on average. Its competing phases and elements may have used any of our builds. Put on one zero, their energies agreed within 0.13 meV per atom in nine of ten, but about one magnetic run in fifty ended in another state."}, "notes": ["A learned potential took the relaxation's first steps, and DFT finished it. No distortion of lower symmetry was looked for, except any that an order of spins or orbitals brings, so the crystal may be unstable against one.", "The hull is built from a list of measured and predicted phases of these elements, in the same method. Most of those were relaxed by a learned potential and then loosely by DFT, which in a few left the potential's cell as it was.", "In our tests the cohesive energies of 22 transition metals missed by 0.4 eV per atom on average, and a compound carries its elements' errors in proportion.", "The states at the Fermi level are averaged over about 0.1 eV.", "A label such as Ru1 counts that element's sites, in the structure's order.", "The formation energy is relative to hcp Ru."], "values": {"formation_energy_eV_per_atom": 0.042, "energy_above_hull_meV_per_atom": 42, "cohesive_energy_eV_per_atom": 6.25, "band_gap_eV": 0.0, "states_at_fermi_level_per_eV_per_atom": 0.82, "unenhanced_sommerfeld_coefficient_mJ_per_K2_per_mol_of_atoms": 1.93, "density_g_per_cm3": 12.41, "volume_Å3_per_atom": 13.53, "magnetic_order": "none", "dimensions_of_bonding": 3, "is_polar": false, "nearest_neighbours_Å": {"Ru–Ru": 2.6}, "neighbours": {"Ru1": "12 Ru (6 at 2.68 and 6 at 2.70 Å) [cuboctahedron]", "Ru2": "12 Ru (3 at 2.60, 3 at 2.68 and 6 at 2.70 Å) [anticuboctahedron]"}}, "measured": ["Measured on Ru (P63/mmc): Sommerfeld coefficient 3 mJ/(K²·mol of atoms).", "Measured on Ru (A3, P63/mmc): Sommerfeld coefficient 2.8 mJ/(K²·mol of atoms).", "Measured on Ru (P63/mmc): band gap 0 eV (a metal, no gap).", "Measured on Ru (phase not stated): band gap 0 eV (a metal, no gap).", "Measured on Ru (P63/mmc): cohesive energy 640 kJ/mol (standard atomization enthalpy).", "Measured on Ru (hcp, P63/mmc): cohesive energy 160 kcal/mol (latent heat of sublimation).", "Measured on Ru (P63/mmc): cohesive energy 6.615 eV per atom.", "Measured on Ru (hexagonal, P63/mmc): density 12.3 g/cm³ (298 K).", "Measured on Ru (P63/mmc): density 12.2 g/cm³ (at STP).", "Measured on Ru (P63/mmc): volume 13.55 Å³/atom (diffraction).", "Measured on Ru (P63/mmc): volume 13.57 Å³/atom (diffraction)."], "structure": {"cell": {"a": 2.7, "c": 19.29}, "sites": [["Ru", "3a", 0, 0, 0], ["Ru", "6c", 0, 0, 0.2206]], "relaxed_in": "r²SCAN", "before_relaxation": {"source": "a calculated one from the Open Quantum Materials Database", "space_group": "R-3m", "cell": {"a": 2.712, "c": 19.377}, "sites": [["Ru", "3a", 0, 0, 0], ["Ru", "6c", 0, 0, 0.2207]]}}, "notes_on_the_results": {"notes": ["Another structure of this formula, a measured one (COD 9017842) in space group P6_3/mmc, lies 41 meV per atom below the crystal. That structure has a formation energy of 0.001 eV per atom and 13.5 Å³ per atom, and is listed with 2 atoms in its primitive cell. On its own mesh of k-points, that structure's gap is zero in r²SCAN.", "No lower state came from starting with parallel spins."]}, "run_times": {"relaxation_and_ground_state": ["The learned potential PET-MAD, first guess at the structure, which DFT may not use (3 atoms): 12 s on 4 vCPUs (AMD EPYC).", "r²SCAN single point, 3 runs (3 atoms): from 5 s (1,024 k-points, light settings) to 8 s (1,024 k-points, spin-polarised, light settings) on 4 vCPUs (AMD EPYC), summing to 21 s.", "r²SCAN relaxation (3 atoms, 968 k-points, 6 steps): 10 s on 4 vCPUs (AMD EPYC).", "r²SCAN relaxation (3 atoms, 6,272 k-points, 5 steps): 14 s on 16 vCPUs (Intel Xeon).", "r²SCAN single point with band energies (3 atoms, 1,058 k-points, bands at 540 k-points): 13 s on 4 vCPUs (AMD EPYC).", "Together these used 7.5 vCPU-minutes."]}}